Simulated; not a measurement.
{"formula": "ZrMoO5", "space_group": "C2/c", "property": "Bader charges", "method": {"name": "r²SCAN, with Bader's analysis of the density", "program": "our DFT code", "known_error": "In our tests on over 100 crystals, our DFT code's and VASP's mean charges of an element differed by 0.01 e in the median, and by about 0.3 e at most, in perchlorates, where our DFT code's match a calculation with all the electrons."}, "notes": ["Sites are numbered by element in the order of the structure's list, and are given only where an element's atoms differ by 0.05 e or more.", "A Bader charge is not an oxidation state: in a salt it's usually smaller, and in an alloy it also counts how the atoms share the space.", "Our own script averages the atoms' charges, and gives any maximum of the density on a bond between two like atoms of a non-metal or metalloid to those atoms.", "The remaining notes are on the crystal's structure and ground state.", "The gap in r²SCAN is typically 20 to 30% too narrow, by our tests."], "values": {"mean_charges_e": {"Zr": 2.73, "Mo": 2.77, "O": -1.1}, "charges_of_unlike_sites_e": {"O1": -1.26, "O2": -1.06, "O3": -1.06}, "mean_basin_volumes_Å3": {"Zr": 10.4, "Mo": 11.3, "O": 18.5}}, "structure": {"cell": {"a": 8.261, "b": 8.178, "c": 7.812, "beta": 119.01}, "sites": [["Zr", "4a", 0, 0, 0], ["Mo", "4e", 0, 0.385, 0.25], ["O", "4e", 0, 0.9515, 0.25], ["O", "8f", -0.0128, 0.2568, 0.062], ["O", "8f", 0.2016, 0.5059, 0.3435]], "relaxed_in": "r²SCAN", "starting_structure": "a calculated one from the Alexandria database"}, "ground_state": {"method": "r²SCAN", "program": "our DFT code", "energy_above_hull_meV_per_atom": 88, "magnetic_order": "none"}, "run_times": {"this_property": ["Our DFT code, r²SCAN single point with Bader charges (14 atoms, 175 k-points): 22 s on 4 vCPUs (AMD EPYC)."]}}